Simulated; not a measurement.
{"formula": "RbTlAgF6", "space_group": "C2", "property": "magnetic ordering temperature, exchange couplings and magnons", "method": {"name": "r²SCAN fit to collinear orders' energies, with a classical Monte Carlo", "program": "The DFT code and UppASD 6.0.2", "known_error": "Our tests had too few crystals with such spins to give its error."}, "notes": ["These values belong to the calculated collinear order, which may well not be the real one, and another order would have others.", "The couplings are from the energies of collinear orders, with the relaxed crystal held. 20 runs were made, in cells of up to 36 atoms. The k-meshes have 16 to 36 points.", "The model leaves out anisotropy, which can hold a collinear order against a small gain.", "The Curie–Weiss temperature is much rougher than an ordering temperature, and can have the wrong sign where couplings compete.", "A coupling's neighbours are the number of such pairs that an atom of its first site has, on average.", "With the same couplings, quantum spins S would have mean-field and Curie–Weiss temperatures (S + 1)/S times as large as these classical ones.", "The values leave out spin–orbit coupling.", "The remaining notes are on the crystal's structure and ground state.", "r²SCAN can choose the wrong magnetic order, or give one to a crystal that really has none."], "caution": "Some of these results are doubtful; see the notes after them.", "structure": {"cell": {"a": 6.139, "b": 9.863, "c": 5.916, "beta": 92.45}, "sites": [["Rb", "2a", 0, 0, 0], ["Tl", "2b", 0, 0.664, 0.5], ["Ag", "2b", 0, 0.3225, 0.5], ["F", "4c", 0.1398, 0.4866, 0.6841], ["F", "4c", 0.1681, 0.7934, 0.7313], ["F", "4c", 0.1881, 0.1749, 0.6804]], "relaxed_in": "r²SCAN", "starting_structure": "a calculated one from the Alexandria database"}, "values": {"curie_temperature_K": null, "mean_field_temperature_K": null, "curie_weiss_temperature_K": 1.1, "model_keeps_the_order": false, "magnon_bandwidth_meV": null, "mean_spins_with_what_they_induce_μB": {"Ag": 1.0}, "chief_couplings": [{"pair": "Ag–Ag", "distance_Å": 5.81, "neighbours": 4, "J_meV": 0.06}, {"pair": "Ag–Ag", "distance_Å": 5.92, "neighbours": 2, "J_meV": 0.0}, {"pair": "Ag–Ag", "distance_Å": 6.14, "neighbours": 2, "J_meV": 0.03}, {"pair": "Ag–Ag", "distance_Å": 8.34, "neighbours": 2, "J_meV": -0.01}]}, "ground_state": {"method": "r²SCAN", "program": "dft", "energy_above_hull_meV_per_atom": 59, "magnetic_order": "ferromagnetic", "kind_of_order_is_decided_in_this_method": false}, "notes_on_the_results": {"notes": ["They are fitted to E = −Σ J e·e over pairs of unit vectors, so a positive J favours parallel spins. There are 7 couplings, out to 8.7 Å, which take in those of longer bonds. Of the couplings, 3 are too small to tell from none, and taken as none. The fit misses the energies by 0.00 meV per spin, where those energies span 0.28 meV per spin. Divalent silver is like divalent copper, for which KCuF₃ came out over four times too warm, and it has hardly been tested here.", "All of one atom's couplings add up to: Ag +0.29 meV.", "Cooled in UppASD, the model ends in another collinear order, 0.03 meV per spin below this order. That gain is 14.9% of the cooled state's energy. In that state the Ag–Ag pairs at 5.92 Å that are parallel in this order have a mean cosine of −1.00, and the Ag–Ag pairs at 8.34 Å that are parallel in this order have a mean cosine of −1.00.", "In a classical Monte Carlo (UppASD) the cooled state orders at 0.90 K, against 1.3 K in mean field. Since that state isn't the collinear order that was calculated, neither of its temperatures is given as a value.", "The remaining notes are on the crystal's structure and ground state.", "The magnetic order is undecided, since the lowest states are too close to rank with confidence.", "Without a U, the gap in r²SCAN of a compound with moments on an open d shell can be several times too narrow."]}, "run_times": {"this_property": ["r²SCAN single point, 6 runs (18 atoms, spin-polarised): from 38 s (30 k-points) to 95 s (36 k-points) on 4 vCPUs (Intel Xeon), summing to 5.1 min.", "r²SCAN single point, 14 runs (spin-polarised): from 9 s (18 atoms, 32 k-points) to 52 s (36 atoms, 18 k-points) on 16 vCPUs, summing to 6.1 min.", "UppASD, classical Heisenberg Monte Carlo temperature scan with the model's ground state (1 spin and 5 couplings per cell, supercells of some thousands of spins): 28 s on 16 vCPUs (AMD EPYC).", "Together these used 2.1 vCPU-hours."]}}